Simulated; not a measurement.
{"formula": "Mg4Pd3Sn8", "space_group": "P-4m2", "property": "Mössbauer parameters", "of": {"nucleus": "119Sn"}, "method": {"name": "r²SCAN", "program": "dft", "known_error": "In our tests its isomer shifts missed 27 measured ones by 0.12 mm/s on average, and its splittings were typically a quarter off, and too large for tin(II)."}, "notes": ["The parameters are for atoms at rest. Velocities are for the γ ray of 23.87 keV. The splitting has the sign of eQVzz, for the excited level's tabulated quadrupole moment Q of −132 mb (Stone, IAEA, INDC(NDS)-0833, 2021). A site's number counts its element's sites in the structure's order.", "The isomer shift is against CaSnO₃ or SnO₂, from the density at the nucleus by a straight line that is fitted to the measured shifts of 27 sites. How well it ranks similar crystals hasn't been tested.", "Spin–orbit coupling is left out, which can move the gradients at and beside Sn. In our tests it moved some heavy elements' by next to nothing, and Bi's in Bi₂Se₃ by over half.", "The remaining notes are on the crystal's structure and ground state.", "r²SCAN puts grey tin, the reference for Sn, about 0.1 eV per atom too far below white tin, the metal (against the real difference in Mehl et al., arXiv:2010.07168). So a metal's formation energy can be about 0.1 eV too high for each Sn atom, as our fit to measured intermetallics also finds, with a wide scatter. That changes its energy above the hull only where elemental Sn is a competing phase."], "structure": {"cell": {"a": 4.372, "c": 17.885}, "sites": [["Mg", "2g", 0, 0.5, 0.0978], ["Mg", "2g", 0, 0.5, 0.5901], ["Pd", "1a", 0, 0, 0], ["Pd", "1b", 0.5, 0.5, 0], ["Pd", "1c", 0.5, 0.5, 0.5], ["Sn", "2e", 0, 0, 0.2862], ["Sn", "2f", 0.5, 0.5, 0.2286], ["Sn", "2g", 0, 0.5, 0.4116], ["Sn", "2g", 0, 0.5, 0.9042]], "relaxed_in": "r²SCAN", "starting_structure": "a calculated one from the Alexandria database"}, "values": {"sites": {"Sn1": {"isomer_shift_mm_per_s": 2.6, "quadrupole_splitting_mm_per_s": 0.46, "Vzz_1e21_V_per_m2": -5.31, "asymmetry": 0.46, "Vzz_axis": "at right angles to c"}, "Sn2": {"isomer_shift_mm_per_s": 2.76, "quadrupole_splitting_mm_per_s": 0.57, "Vzz_1e21_V_per_m2": -6.7, "asymmetry": 0.36, "Vzz_axis": "at right angles to c"}, "Sn3": {"isomer_shift_mm_per_s": 2.11, "quadrupole_splitting_mm_per_s": 0.88, "Vzz_1e21_V_per_m2": -10.7, "asymmetry": 0.0, "Vzz_axis": "at right angles to c"}, "Sn4": {"isomer_shift_mm_per_s": 2.01, "quadrupole_splitting_mm_per_s": -0.26, "Vzz_1e21_V_per_m2": 3.0, "asymmetry": 0.45, "Vzz_axis": "along c"}}, "mean_isomer_shift_mm_per_s": 2.37}, "ground_state": {"method": "r²SCAN", "program": "dft", "energy_above_hull_meV_per_atom": 111, "magnetic_order": "none"}, "notes_on_the_results": {"notes": ["At Sn4, a coarser mesh of k-points changes the quadrupole splitting by 0.02 mm/s.", "By Löwdin's projections, Sn1's valence shell holds 1.65 s and 2.67 p electrons, of which the p orbital along the axis of Vzz holds 0.97 electrons, and the two across it 0.85 each on average; Sn2's valence shell holds 1.70 s and 2.54 p electrons, of which the p orbital along the axis of Vzz holds 0.93 electrons, and the two across it 0.80 each on average; Sn3's valence shell holds 1.62 s and 3.10 p electrons, of which the p orbital along the axis of Vzz holds 1.15 electrons, and the two across it 0.97 each on average. These counts move charge from anions to cations, so they compare only between sites with like neighbours, and to about 0.03 electron. In our tests an imbalance of under 0.2 electron followed the gradient poorly. In a few test crystals an s electron was worth about +3.6 mm/s of shift, and a p electron −0.4."]}, "run_times": {"this_property": ["r²SCAN single point with electric field gradients (15 atoms, 576 k-points): 37 s on 16 vCPUs (Intel Xeon).", "r²SCAN single point with electric field gradients (15 atoms, 256 k-points): 33 s on 4 vCPUs (AMD EPYC).", "r²SCAN single point (15 atoms, 256 k-points): 96 s on 4 vCPUs (Intel Xeon).", "Together these used 18 vCPU-minutes."]}}